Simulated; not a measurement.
{"formula": "Sr4NiRe2O12", "space_group": "R-3m", "property": "Bader charges", "method": {"name": "r²SCAN+U (U = 2.4 eV on Ni), with Bader's analysis of the density", "program": "our DFT code", "known_error": "In our tests on over 100 crystals, our DFT code's and VASP's mean charges of an element differed by 0.01 e in the median, and by about 0.3 e at most, in perchlorates, where our DFT code's match a calculation with all the electrons."}, "notes": ["Sites are numbered by element in the order of the structure's list, and are given only where an element's atoms differ by 0.05 e or more.", "A Bader charge is not an oxidation state: in a salt it's usually smaller, and in an alloy it also counts how the atoms share the space.", "Our own script averages the atoms' charges, and gives any maximum of the density on a bond between two like atoms of a non-metal or metalloid to those atoms.", "The values leave out spin–orbit coupling.", "The remaining notes are on the crystal's structure and ground state.", "In our tests on oxides of divalent Mn or Ni, the gap in r²SCAN with a U was mostly too narrow, by up to 1.8 eV.", "With spin–orbit coupling a gap in r²SCAN+U is usually too narrow, so it needn't be nearer the real one than the gap without.", "r²SCAN+U can choose the wrong magnetic order, or give one to a crystal that really has none."], "caution": "The crystal's structure or ground state is in some doubt; see the notes after the results.", "values": {"mean_charges_e": {"Sr": 1.67, "Ni": 1.4, "Re": 3.09, "O": -1.19}, "charges_of_unlike_sites_e": {"O1": -1.25, "O2": -1.12}, "mean_basin_volumes_Å3": {"Sr": 15.7, "Ni": 8.2, "Re": 8.4, "O": 12.3}}, "structure": {"cell": {"a": 5.525, "c": 26.781}, "sites": [["Sr", "6c", 0, 0, 0.1319], ["Sr", "6c", 0, 0, 0.292], ["Ni", "3a", 0, 0, 0], ["Re", "6c", 0, 0, 0.4206], ["O", "18h", 0.1594, 0.8406, 0.6231], ["O", "18h", 0.1622, 0.8378, 0.4563]], "relaxed_in": "r²SCAN+U (U = 2.4 eV on Ni)", "starting_structure": "a calculated one from the Open Quantum Materials Database"}, "ground_state": {"method": "r²SCAN+U", "program": "our DFT code", "energy_above_hull_meV_per_atom": 0, "magnetic_order": "ferromagnetic", "kind_of_order_is_decided_in_this_method": false}, "notes_on_the_results": {"notes": ["The remaining notes are on the crystal's structure and ground state.", "The magnetic order is undecided, since the lowest states are too close to rank with confidence."]}, "run_times": {"this_property": ["Our DFT code, r²SCAN+U single point with Bader charges (19 atoms, 196 k-points, spin-polarised): 24 s on 16 vCPUs (AMD EPYC)."]}}